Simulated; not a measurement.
{"material": "amorphous Ga₀.₈Al₀.₂O₁.₅ on monolayer MoTe₂", "family": "amorphous insulators on monolayer channels", "design": {"channel": "MoTe2", "host": "Ga", "guest": "Al", "share": 0.2, "nitrogen": 0}, "what": "one periodic stack of amorphous Ga₀.₈Al₀.₂O₁.₅ and monolayer MoTe₂, with two interfaces", "formula": "Al14Ga56Mo12H8O109Te24", "method": "A stack is periodic, with one perfect trigonal prismatic sheet of 12 formula units between the two faces of a film of the insulator. The film was melted and quenched alone by the learned potential PET-MAD, with every mass set to 25 u, and four hydrogens on each face, which extra anions balance (two H₂O in an oxide). Restraints kept it within 21 Å, the anions apart, and each hydrogen on an anion near its face. That potential, with D3's dispersion, laid the sheet on the film and set the stack's height. Then r²SCAN+rVV10 relaxed its atoms for up to about eight steps at Γ, and r²SCAN at one other k-point lined up the sheet and the film's middle by the potentials at their atoms. The insulator's edges are medians over 6 cells of the glass alone, which PET-MAD quenched and r²SCAN relaxed. They are from PBE0 with 1/ε∞ of exact exchange, in one snapshot of PET-MAD's zero-point and 300 K vibrations. The sheet is cut from the 2H crystal, as r²SCAN+rVV10 relaxes that. Its edges are the free sheet's in HSE06, each moved as spin–orbit coupling moves r²SCAN's. The code is our DFT code, but for the crystal, the spin–orbit shifts and the glass's ε∞, which are VASP's.", "check_against_measurements": {"summary": "This method failed its check, against 20 barriers for holes by photoemission on MoS₂ and WS₂ of one or more layers. A change of insulator was 1.31 eV off (root mean square), where 0.5 was allowed and predicting no change gives 1.28. The values were 1.0 eV off, and the worst, one each of TiO₂ and ZnO, 2.5 eV. Three changes of channel on silica were 0.95 eV off, against 0.57. Six conduction edges by internal photoemission were from 0.4 eV too low to 1.4 eV too high. These figures are from before hydrogen was tethered to the anions in the melt. The channel's gap, which the barrier for electrons subtracts, is unchecked, as are the density, the permittivity and the bonds.", "properties": {}}, "caveats": ["The barriers rest on the dipoles of the film's faces, which the potential and the assumed amount of hydrogen set, and the standard errors leave that out. The potential feels no long-range field, and nothing keeps a film unpolarised. So a stack's barriers are for the film's middle, between faces whose own can differ by 2 eV. An insulator that is grown on a sheet may meet it quite differently, and its screening of the sheet's gap isn't included.", "A stack has a gap if r²SCAN gives it over 0.3 eV at its one k-point. The others are averaged in, and the mean is unsound if they are the majority.", "By our own rule, a cell is partly crystallised if its cations' strongest Bragg peak is over half a perfect crystal's. Glassy ones have 0.15 to 0.4 of it, and some lie between.", "The hybrid's gaps of these glasses can miss those of real films by about 2 eV either way. Silica's is 9.9 eV against a measured 8.9 (Afanas'ev and Stesmans, 2000).", "The quick quench leaves defects in some films, such as molecules of water, or silicon with under four anions."], "this_stack": {"electron_barrier_ev": -1.121, "hole_barrier_ev": 4.76, "r2scan_gap_at_one_k_point_ev": 0.195}, "mean_of_all_stacks": {"electron_barrier_ev": -0.2, "hole_barrier_ev": 3.839, "percent_with_a_gap": 93.75}, "partly_crystallised": false, "strongest_bragg_peak_of_the_cations": 0.184, "closest_pair_across_without_hydrogen": {"atoms": "Te–O", "angstrom": 2.74}, "hydrogens_on_no_anion": 0, "quench_ps": 14.7, "structure_from_learned_potential": {"lattice_angstrom": [[12.271, 0.0, 0.0], [-6.135, 10.627, 0.0], [0.0, 0.0, 26.048]], "sites_fractional": [["Mo", 0.1803, 0.6749, 0.0638], ["Te", 0.8488, 0.3425, 0.9943], ["Te", 0.849, 0.3443, 0.1325], ["Mo", 0.3507, 0.012, 0.0626], ["Te", 0.0156, 0.6762, 0.9935], ["Te", 0.0132, 0.6752, 0.1311], ["Mo", 0.1833, 0.1802, 0.0614], ["Te", 0.8493, 0.8446, 0.9937], ["Te", 0.8505, 0.8434, 0.133], ["Mo", 0.3488, 0.5109, 0.0631], ["Te", 0.014, 0.1764, 0.9938], ["Te", 0.0178, 0.1777, 0.1327], ["Mo", 0.5151, 0.8442, 0.0637], ["Te", 0.1812, 0.5095, 0.9942], ["Te", 0.1826, 0.5099, 0.1331], ["Mo", 0.5161, 0.3435, 0.0628], ["Te", 0.1818, 0.0099, 0.9938], ["Te", 0.1843, 0.0148, 0.1291], ["Mo", 0.6834, 0.6785, 0.0633], ["Te", 0.3506, 0.3456, 0.9932], ["Te", 0.349, 0.3437, 0.1316], ["Mo", 0.852, 0.0104, 0.0644], ["Te", 0.5161, 0.6784, 0.9945], ["Te", 0.5156, 0.6777, 0.1322], ["Mo", 0.6823, 0.177, 0.0636], ["Te", 0.3453, 0.841, 0.9955], ["Te", 0.3478, 0.8447, 0.1326], ["Mo", 0.8483, 0.5097, 0.0623], ["Te", 0.517, 0.177, 0.9937], ["Te", 0.5154, 0.1768, 0.1325], ["Mo", 0.0149, 0.8433, 0.0625], ["Te", 0.6822, 0.5113, 0.9938], ["Te", 0.6824, 0.5105, 0.1317], ["Mo", 0.0159, 0.3434, 0.0638], ["Te", 0.6867, 0.0111, 0.9963], ["Te", 0.6828, 0.0101, 0.1323], ["Ga", 0.6074, 0.9174, 0.5891], ["O", 0.5593, 0.8018, 0.4366], ["O", 0.5684, 0.2111, 0.2846], ["Ga", 0.4953, 0.4228, 0.6251], ["O", 0.2137, 0.3532, 0.5091], ["Ga", 0.8317, 0.2217, 0.4404], ["Ga", 0.1995, 0.4864, 0.7328], ["O", 0.8593, 0.0133, 0.7406], ["O", 0.428, 0.4663, 0.4206], ["O", 0.2171, 0.9535, 0.391], ["O", 0.7689, 0.5652, 0.6715], ["Ga", 0.5684, 0.194, 0.5884], ["O", 0.6079, 0.7531, 0.2675], ["O", 0.8133, 0.8555, 0.48], ["O", 0.7979, 0.339, 0.6691], ["O", 0.7493, 0.2545, 0.3868], ["O", 0.6041, 0.3572, 0.6107], ["O", 0.7921, 0.2224, 0.2876], ["O", 0.4991, 0.0761, 0.6369], ["O", 0.1942, 0.3242, 0.7278], ["O", 0.5568, 0.5882, 0.6587], ["Ga", 0.3879, 0.4289, 0.497], ["Ga", 0.5067, 0.3085, 0.3117], ["O", 0.5969, 0.8032, 0.7401], ["O", 0.9981, 0.3811, 0.5856], ["O", 0.0372, 0.483, 0.8457], ["Al", 0.1385, 0.1309, 0.8497], ["Al", 0.9026, 0.1662, 0.2766], ["Al", 0.4364, 0.6304, 0.4268], ["O", 0.5009, 0.3658, 0.4939], ["O", 0.0048, 0.7337, 0.6687], ["O", 0.8071, 0.6885, 0.2522], ["O", 0.4315, 0.6014, 0.4955], ["O", 0.6514, 0.9868, 0.3329], ["O", 0.8986, 0.1945, 0.6686], ["O", 0.4152, 0.8412, 0.8209], ["O", 0.3459, 0.2596, 0.3243], ["Ga", 0.0056, 0.5913, 0.8135], ["Ga", 0.6786, 0.9275, 0.3919], ["O", 0.8266, 0.8322, 0.661], ["Ga", 0.3603, 0.9334, 0.3971], ["O", 0.8372, 0.2958, 0.5046], ["Al", 0.762, 0.4421, 0.635], ["O", 0.5703, 0.4737, 0.282], ["Ga", 0.5685, 0.9329, 0.481], ["Ga", 0.1394, 0.2029, 0.5486], ["Ga", 0.9452, 0.4625, 0.5335], ["O", 0.8008, 0.8434, 0.8326], ["O", 0.4841, 0.1324, 0.5283], ["O", 0.1497, 0.5436, 0.3176], ["Ga", 0.5242, 0.5992, 0.3093], ["Ga", 0.9063, 0.0179, 0.4987], ["O", 0.2501, 0.959, 0.7851], ["Al", 0.8786, 0.742, 0.7], ["O", 0.2979, 0.2085, 0.4414], ["Ga", 0.0613, 0.6382, 0.705], ["O", 0.6217, 0.3768, 0.7447], ["Ga", 0.8737, 0.0157, 0.6696], ["Ga", 0.5408, 0.9921, 0.8413], ["Ga", 0.3664, 0.1211, 0.8081], ["O", 0.9863, 0.2585, 0.7825], ["O", 0.7171, 0.1837, 0.5953], ["Ga", 0.5547, 0.9142, 0.7033], ["O", 0.4773, 0.0547, 0.3547], ["Ga", 0.9315, 0.6315, 0.4407], ["O", 0.9347, 0.125, 0.3379], ["O", 0.1861, 0.3372, 0.3659], ["Ga", 0.3223, 0.7, 0.6474], ["O", 0.9242, 0.1374, 0.4517], ["O", 0.0578, 0.738, 0.3044], ["Ga", 0.1673, 0.908, 0.3247], ["O", 0.182, 0.2914, 0.8459], ["O", 0.0785, 0.49, 0.6931], ["O", 0.2715, 0.1129, 0.8691], ["Ga", 0.8343, 0.1774, 0.5519], ["O", 0.1908, 0.7242, 0.6514], ["Ga", 0.6973, 0.7078, 0.625], ["Ga", 0.5944, 0.461, 0.4355], ["Al", 0.9528, 0.9914, 0.349], ["O", 0.0169, 0.0274, 0.8876], ["O", 0.1164, 0.0906, 0.7823], ["O", 0.4486, 0.6575, 0.3555], ["O", 0.7602, 0.6638, 0.5677], ["Al", 0.1086, 0.5, 0.436], ["O", 0.8092, 0.0226, 0.2446], ["O", 0.1007, 0.5012, 0.504], ["O", 0.5857, 0.3646, 0.3772], ["Ga", 0.1672, 0.0389, 0.4367], ["Ga", 0.4399, 0.0266, 0.2816], ["Ga", 0.3815, 0.1924, 0.5011], ["Ga", 0.7765, 0.7444, 0.408], ["Ga", 0.9189, 0.6784, 0.5652], ["O", 0.0213, 0.9284, 0.3092], ["O", 0.1765, 0.3162, 0.6066], ["Ga", 0.4431, 0.6249, 0.5652], ["O", 0.6123, 0.7551, 0.5713], ["Ga", 0.3189, 0.3126, 0.3845], ["O", 0.2921, 0.5934, 0.5897], ["Ga", 0.1632, 0.9801, 0.5465], ["Al", 0.4598, 0.3307, 0.7366], ["Ga", 0.6164, 0.2131, 0.7618], ["Ga", 0.1347, 0.9721, 0.7418], ["O", 0.3642, 0.2709, 0.7926], ["O", 0.2704, 0.5899, 0.4193], ["Ga", 0.3865, 0.0335, 0.6873], ["O", 0.9705, 0.6276, 0.5078], ["O", 0.0594, 0.1, 0.6806], ["Ga", 0.8289, 0.197, 0.815], ["O", 0.0348, 0.5831, 0.4059], ["Ga", 0.035, 0.217, 0.3957], ["O", 0.7116, 0.9895, 0.6474], ["Ga", 0.7364, 0.9052, 0.7867], ["Ga", 0.1642, 0.4405, 0.559], ["Ga", 0.0268, 0.5925, 0.334], ["O", 0.7026, 0.0247, 0.8186], ["O", 0.801, 0.8886, 0.375], ["O", 0.9356, 0.2498, 0.8748], ["O", 0.1528, 0.6896, 0.7664], ["Ga", 0.8765, 0.759, 0.8087], ["Ga", 0.2072, 0.2566, 0.6648], ["O", 0.048, 0.2947, 0.2591], ["O", 0.9596, 0.1291, 0.5569], ["O", 0.9989, 0.3479, 0.4127], ["O", 0.3942, 0.8962, 0.7163], ["O", 0.5181, 0.9586, 0.2449], ["Ga", 0.3011, 0.8359, 0.7777], ["Ga", 0.1685, 0.4003, 0.3015], ["O", 0.6418, 0.0928, 0.7192], ["O", 0.0807, 0.8627, 0.2104], ["Al", 0.3751, 0.9582, 0.5249], ["O", 0.6571, 0.6289, 0.4566], ["Ga", 0.6496, 0.1418, 0.336], ["O", 0.6732, 0.6322, 0.3545], ["O", 0.4455, 0.4746, 0.5697], ["Al", 0.7615, 0.517, 0.7387], ["Ga", 0.2974, 0.6613, 0.3527], ["Ga", 0.9605, 0.3613, 0.6551], ["O", 0.7226, 0.003, 0.5328], ["O", 0.9159, 0.5477, 0.7487], ["O", 0.2329, 0.48, 0.7996], ["O", 0.2674, 0.1627, 0.5604], ["O", 0.2788, 0.9834, 0.2728], ["O", 0.0723, 0.037, 0.5022], ["Ga", 0.7391, 0.5745, 0.303], ["O", 0.3831, 0.3112, 0.6725], ["O", 0.2652, 0.0049, 0.4886], ["O", 0.6839, 0.0509, 0.4356], ["O", 0.5358, 0.9904, 0.9109], ["O", 0.2136, 0.9721, 0.6781], ["O", 0.2653, 0.9168, 0.5781], ["O", 0.0675, 0.0745, 0.396], ["Ga", 0.4995, 0.6278, 0.7218], ["Ga", 0.6976, 0.7232, 0.5151], ["O", 0.9308, 0.7594, 0.4092], ["O", 0.9481, 0.6858, 0.844], ["Al", 0.296, 0.3732, 0.7926], ["Al", 0.7358, 0.1586, 0.6633], ["Al", 0.1495, 0.8402, 0.6314], ["O", 0.5159, 0.1246, 0.8211], ["O", 0.9769, 0.8459, 0.7491], ["O", 0.412, 0.922, 0.461], ["O", 0.447, 0.4784, 0.7561], ["O", 0.7665, 0.6586, 0.7546], ["O", 0.0358, 0.8414, 0.5827], ["Ga", 0.7521, 0.4007, 0.3808], ["Ga", 0.6451, 0.9317, 0.2651], ["Al", 0.0818, 0.3693, 0.8348], ["O", 0.4903, 0.8136, 0.642], ["O", 0.2954, 0.8041, 0.3506], ["Ga", 0.0263, 0.154, 0.7475], ["O", 0.7696, 0.4873, 0.4402], ["O", 0.3438, 0.4787, 0.2807], ["O", 0.8806, 0.5174, 0.589], ["O", 0.8423, 0.5076, 0.3268], ["O", 0.3434, 0.6116, 0.7018], ["O", 0.7654, 0.2914, 0.7944], ["O", 0.4446, 0.1655, 0.7332], ["Ga", 0.969, 0.7963, 0.2616], ["O", 0.4806, 0.8974, 0.5445], ["H", 0.3516, 0.4054, 0.2727], ["H", 0.6827, 0.7538, 0.254], ["H", 0.1636, 0.9102, 0.2273], ["H", 0.7632, 0.252, 0.2593], ["H", 0.2441, 0.0377, 0.8894], ["H", 0.9123, 0.2966, 0.8978], ["H", 0.4982, 0.9019, 0.9183], ["H", 0.9347, 0.9699, 0.8732]]}, "structure_after_r2scan": {"lattice_angstrom": [[12.271, 0.0, 0.0], [-6.135, 10.627, 0.0], [0.0, 0.0, 26.048]], "sites_fractional": [["Mo", 0.1917, 0.6385, 0.0637], ["Te", 0.8633, 0.307, 0.9963], ["Te", 0.8617, 0.3058, 0.1335], ["Mo", 0.371, 0.9762, 0.0609], ["Te", 0.028, 0.6381, 0.993], ["Te", 0.0295, 0.6423, 0.1337], ["Mo", 0.1969, 0.1448, 0.0623], ["Te", 0.863, 0.8073, 0.9934], ["Te", 0.8625, 0.8051, 0.131], ["Mo", 0.3654, 0.4746, 0.0632], ["Te", 0.0293, 0.1421, 0.994], ["Te", 0.0315, 0.1385, 0.1343], ["Mo", 0.5275, 0.8022, 0.0625], ["Te", 0.194, 0.471, 0.9955], ["Te", 0.1965, 0.4734, 0.1324], ["Mo", 0.5284, 0.3056, 0.064], ["Te", 0.1982, 0.9748, 0.9942], ["Te", 0.2032, 0.9765, 0.1272], ["Mo", 0.6944, 0.6404, 0.0626], ["Te", 0.3651, 0.3091, 0.9937], ["Te", 0.3623, 0.3074, 0.1329], ["Mo", 0.8675, 0.9749, 0.0639], ["Te", 0.5292, 0.6389, 0.9926], ["Te", 0.5298, 0.6397, 0.1326], ["Mo", 0.6938, 0.1408, 0.0637], ["Te", 0.3589, 0.8008, 0.9947], ["Te", 0.3628, 0.8066, 0.1316], ["Mo", 0.8657, 0.4755, 0.0642], ["Te", 0.533, 0.1453, 0.9929], ["Te", 0.5284, 0.1394, 0.1333], ["Mo", 0.0287, 0.8038, 0.0622], ["Te", 0.6969, 0.4727, 0.9951], ["Te", 0.6962, 0.4745, 0.1324], ["Mo", 0.0285, 0.3035, 0.065], ["Te", 0.6994, 0.974, 0.9957], ["Te", 0.694, 0.9705, 0.1309], ["Ga", 0.6182, 0.9281, 0.5873], ["O", 0.5413, 0.7952, 0.4267], ["O", 0.5531, 0.2084, 0.2864], ["Ga", 0.4957, 0.4338, 0.6249], ["O", 0.2256, 0.3746, 0.5103], ["Ga", 0.8231, 0.2185, 0.4436], ["Ga", 0.2003, 0.4987, 0.734], ["O", 0.8619, 0.0268, 0.7413], ["O", 0.4232, 0.4735, 0.4195], ["O", 0.2025, 0.9523, 0.3909], ["O", 0.769, 0.5802, 0.6699], ["Ga", 0.5759, 0.2104, 0.5838], ["O", 0.5902, 0.7473, 0.2664], ["O", 0.7948, 0.8667, 0.4792], ["O", 0.7926, 0.3487, 0.6696], ["O", 0.7361, 0.2437, 0.3896], ["O", 0.6065, 0.3719, 0.6079], ["O", 0.7764, 0.2194, 0.2878], ["O", 0.5245, 0.1109, 0.6406], ["O", 0.2008, 0.3392, 0.7293], ["O", 0.5553, 0.5969, 0.6599], ["Ga", 0.3998, 0.446, 0.4959], ["Ga", 0.4937, 0.307, 0.3142], ["O", 0.5977, 0.8136, 0.7393], ["O", 0.9979, 0.3865, 0.5863], ["O", 0.0385, 0.4917, 0.8428], ["Al", 0.142, 0.1401, 0.8492], ["Al", 0.8861, 0.1624, 0.2768], ["Al", 0.4228, 0.6262, 0.4223], ["O", 0.4995, 0.3711, 0.4887], ["O", 0.0111, 0.7536, 0.6711], ["O", 0.7822, 0.6931, 0.2626], ["O", 0.4303, 0.6148, 0.4935], ["O", 0.6411, 0.9861, 0.3335], ["O", 0.8858, 0.1998, 0.6614], ["O", 0.4255, 0.8543, 0.8156], ["O", 0.3344, 0.2582, 0.3272], ["Ga", 0.0067, 0.6006, 0.8122], ["Ga", 0.678, 0.9302, 0.3908], ["O", 0.829, 0.8491, 0.6625], ["Ga", 0.3409, 0.9284, 0.3963], ["O", 0.8402, 0.3008, 0.5062], ["Al", 0.7611, 0.4541, 0.6349], ["O", 0.5542, 0.4811, 0.2897], ["Ga", 0.5387, 0.9128, 0.4725], ["Ga", 0.1601, 0.2334, 0.5528], ["Ga", 0.9408, 0.4674, 0.5333], ["O", 0.7959, 0.8508, 0.8318], ["O", 0.4847, 0.1426, 0.5263], ["O", 0.1311, 0.5388, 0.3165], ["Ga", 0.481, 0.5838, 0.2947], ["Ga", 0.9061, 0.0272, 0.5026], ["O", 0.2582, 0.9716, 0.7859], ["Al", 0.8888, 0.7672, 0.702], ["O", 0.2812, 0.2101, 0.4417], ["Ga", 0.0631, 0.6496, 0.7041], ["O", 0.627, 0.3927, 0.7445], ["Ga", 0.8688, 0.0314, 0.6703], ["Ga", 0.5459, 0.0018, 0.8418], ["Ga", 0.3727, 0.1348, 0.8107], ["O", 0.9899, 0.2723, 0.7801], ["O", 0.7212, 0.1994, 0.5923], ["Ga", 0.556, 0.9235, 0.7019], ["O", 0.4644, 0.0486, 0.3561], ["Ga", 0.9274, 0.6343, 0.4411], ["O", 0.9193, 0.1273, 0.3395], ["O", 0.1775, 0.3436, 0.3642], ["Ga", 0.3226, 0.7101, 0.6463], ["O", 0.9181, 0.1382, 0.4518], ["O", 0.0382, 0.7359, 0.3042], ["Ga", 0.1507, 0.9054, 0.3242], ["O", 0.183, 0.2999, 0.8449], ["O", 0.078, 0.4979, 0.6932], ["O", 0.2746, 0.1242, 0.8698], ["Ga", 0.8574, 0.1994, 0.559], ["O", 0.1885, 0.731, 0.6494], ["Ga", 0.7027, 0.7128, 0.6296], ["Ga", 0.603, 0.481, 0.4293], ["Al", 0.9428, 0.9963, 0.3488], ["O", 0.0183, 0.0229, 0.881], ["O", 0.1295, 0.1086, 0.7805], ["O", 0.4204, 0.6358, 0.3488], ["O", 0.7727, 0.6824, 0.5718], ["Al", 0.1, 0.5031, 0.4354], ["O", 0.7968, 0.0146, 0.2484], ["O", 0.0974, 0.5087, 0.5036], ["O", 0.58, 0.3585, 0.3778], ["Ga", 0.1512, 0.0365, 0.4361], ["Ga", 0.4247, 0.0254, 0.2818], ["Ga", 0.38, 0.2004, 0.4963], ["Ga", 0.7813, 0.7567, 0.4179], ["Ga", 0.9258, 0.687, 0.5667], ["O", 0.0092, 0.9292, 0.3111], ["O", 0.1954, 0.3441, 0.6092], ["Ga", 0.446, 0.6373, 0.5633], ["O", 0.6147, 0.7638, 0.574], ["Ga", 0.308, 0.3164, 0.3856], ["O", 0.295, 0.6083, 0.5875], ["Ga", 0.1621, 0.9881, 0.5442], ["Al", 0.4652, 0.3449, 0.7378], ["Ga", 0.6207, 0.2255, 0.7632], ["Ga", 0.1453, 0.9859, 0.7429], ["O", 0.3726, 0.2861, 0.7945], ["O", 0.2602, 0.5921, 0.4179], ["Ga", 0.3972, 0.0519, 0.6868], ["O", 0.966, 0.6295, 0.5086], ["O", 0.0585, 0.1197, 0.6797], ["Ga", 0.8335, 0.211, 0.8142], ["O", 0.029, 0.5872, 0.4048], ["Ga", 0.0266, 0.2212, 0.3955], ["O", 0.7007, 0.9968, 0.651], ["Ga", 0.7361, 0.9174, 0.7865], ["Ga", 0.1672, 0.4576, 0.5579], ["Ga", 0.0108, 0.5902, 0.3326], ["O", 0.7078, 0.0391, 0.8182], ["O", 0.7936, 0.884, 0.3743], ["O", 0.9421, 0.2558, 0.8725], ["O", 0.1572, 0.7008, 0.7649], ["Ga", 0.8809, 0.7748, 0.8102], ["Ga", 0.2115, 0.2726, 0.667], ["O", 0.0303, 0.2886, 0.2581], ["O", 0.9893, 0.1564, 0.5545], ["O", 0.9895, 0.3506, 0.4136], ["O", 0.3952, 0.9079, 0.7128], ["O", 0.5041, 0.9563, 0.2471], ["Ga", 0.306, 0.8478, 0.7757], ["Ga", 0.1489, 0.3959, 0.2996], ["O", 0.6424, 0.1041, 0.7219], ["O", 0.0522, 0.8732, 0.2113], ["Al", 0.377, 0.9701, 0.5242], ["O", 0.661, 0.6305, 0.4673], ["Ga", 0.6354, 0.1383, 0.3363], ["O", 0.6822, 0.6165, 0.3746], ["O", 0.4575, 0.4916, 0.5681], ["Al", 0.7652, 0.5338, 0.7374], ["Ga", 0.2792, 0.657, 0.3504], ["Ga", 0.9547, 0.3697, 0.6567], ["O", 0.7621, 0.0221, 0.5459], ["O", 0.918, 0.5594, 0.7468], ["O", 0.2371, 0.4924, 0.8005], ["O", 0.2657, 0.1693, 0.558], ["O", 0.2646, 0.9846, 0.2738], ["O", 0.056, 0.0128, 0.4982], ["Ga", 0.7243, 0.5772, 0.3126], ["O", 0.3872, 0.3224, 0.6733], ["O", 0.2686, 0.0152, 0.4879], ["O", 0.6768, 0.0398, 0.4409], ["O", 0.5418, 0.9851, 0.9104], ["O", 0.2227, 0.9883, 0.6782], ["O", 0.2755, 0.9333, 0.5794], ["O", 0.0614, 0.0826, 0.3938], ["Ga", 0.4992, 0.6388, 0.7224], ["Ga", 0.704, 0.7349, 0.5205], ["O", 0.9386, 0.7775, 0.4205], ["O", 0.9498, 0.6953, 0.8421], ["Al", 0.3005, 0.3855, 0.7936], ["Al", 0.7166, 0.1668, 0.6611], ["Al", 0.1572, 0.8552, 0.6319], ["O", 0.5211, 0.1361, 0.8227], ["O", 0.9851, 0.8668, 0.7516], ["O", 0.388, 0.9085, 0.4606], ["O", 0.4507, 0.4914, 0.7569], ["O", 0.775, 0.6771, 0.7537], ["O", 0.0447, 0.8492, 0.5829], ["Ga", 0.7461, 0.3939, 0.3822], ["Ga", 0.6308, 0.9285, 0.2648], ["Al", 0.0852, 0.3794, 0.8348], ["O", 0.4871, 0.8265, 0.6386], ["O", 0.2773, 0.7998, 0.3495], ["Ga", 0.0306, 0.1641, 0.7484], ["O", 0.7702, 0.4868, 0.4402], ["O", 0.3143, 0.4797, 0.2672], ["O", 0.8867, 0.527, 0.5917], ["O", 0.8294, 0.5017, 0.3274], ["O", 0.3435, 0.6231, 0.7016], ["O", 0.7703, 0.3068, 0.7951], ["O", 0.4487, 0.1789, 0.7348], ["Ga", 0.9467, 0.7971, 0.263], ["O", 0.4972, 0.918, 0.5406], ["H", 0.3118, 0.4286, 0.2383], ["H", 0.6689, 0.7472, 0.2578], ["H", 0.1369, 0.9222, 0.2259], ["H", 0.7511, 0.2533, 0.2598], ["H", 0.2514, 0.0557, 0.894], ["H", 0.9159, 0.2842, 0.9024], ["H", 0.4861, 0.8958, 0.9156], ["H", 0.9308, 0.9761, 0.8704]]}, "definitions": "The barrier for holes is the channel's valence edge less the insulator's, and that for electrons is the insulator's conduction edge less the channel's. By our own rule, the glass's valence edge passes over one filled level for every 20 anions, which in oxides usually puts it 0.2 to 0.7 eV under the highest, and with nitrogen can put it further. Its conduction edge passes over up to as many empty levels that are spread over fewer than ten atoms.", "run_times": ["r²SCAN and HSE06 on the channel in our DFT code, 2 runs (3 to 12 atoms): 17 to 235 s each on 16 vCPUs (AMD EPYC, Intel Xeon).", "melt, quench and vibrations of the glass with PET-MAD, 6 runs (125 atoms): 2,249 to 2,821 s each on 4 vCPUs (AMD EPYC).", "r²SCAN relaxation of the glass in our DFT code, 6 runs (125 atoms): 115 to 425 s each on 16 vCPUs (AMD EPYC, Intel Xeon).", "levels of the glass in our DFT code, once with HSE06 and twice with dielectric-dependent PBE0, 6 runs (125 atoms): 427 to 849 s each on 16 vCPUs (AMD EPYC, Intel Xeon).", "melt and quench of the film with PET-MAD, 16 runs (187 atoms): 1,332 to 4,235 s each on 4 vCPUs (AMD EPYC, Intel Xeon).", "relaxation of the sheet on the film with PET-MAD and D3, 16 runs (223 atoms): 534 to 2,017 s each on 4 vCPUs (AMD EPYC).", "r²SCAN+rVV10 relaxation of the stack in our DFT code, 16 runs (223 atoms): 117 to 391 s each on 16 vCPUs (AMD EPYC, Intel Xeon)."]}